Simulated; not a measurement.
{"formula": "Th4GeAsSe2", "space_group": "P2/m", "property": "orbital make-up of the electronic states", "method": {"name": "r²SCAN+rVV10, with Löwdin's projections of the states", "program": "our DFT code", "known_error": "In our tests on 61 crystals, our DFT code and VASP agreed within 0.05 eV on a centre and 1 point on a share nine times in ten, but another choice of orbitals often changes a share by 10 to 60% of itself, and typically moves a centre by 0.1 eV, or by 0.3 for an early metal's d and 0.7 for a metal's p."}, "notes": ["Our DFT code projects the states on free atoms' orbitals, made orthogonal by Löwdin's method, and our own script averages over energy, so counts and shares are approximate.", "A shell's centre is the mean energy of the middle 80% of its filled states, over all its element's atoms, and its marks are the means around their 10% and 90% points. Its count includes its share of the bonds, so a formally empty shell has one too.", "Energies are from the Fermi level, and states are counted down to −12 eV, or −17 for Th 6d, Ge 4s, Ge 4p, As 4s, As 4p and Se 4p. A shell may have gaps between its marks, so its centre is a mean and needn't be a level. Weight in a distant band can pull a mark far out, and the centre too.", "Densities of states are of both spins, and are converged to about 5%, except beside narrow peaks and in dips. Those at the Fermi level are averaged over about 0.1 eV, so beside a steep edge they take in its tail.", "The rest of the states lies in shells that aren't named, such as most elements' outer s, or in no orbital, as between the atoms. Most metals' empty p shells aren't projected on, so their neighbours' counts and shares take in part of that weight.", "The d shell of Th is wide enough to take in part of the neighbours' states, so its weight in the filled states and at the Fermi level can be too high.", "The f shell of Th is empty in the free atom, so its count is mixed in from other states, and its weight in the filled states and at the Fermi level depends much on the projection.", "These states are calculated without spin–orbit coupling, which would split Se 4p, Th 5f and Th 6d."], "structure": {"cell": {"a": 7.296, "b": 4.247, "c": 7.35, "beta": 109.65}, "sites": [["Th", "2m", 0.2419, 0, 0.7487], ["Th", "2n", 0.2413, 0.5, 0.2457], ["Ge", "1a", 0, 0, 0], ["As", "1f", 0, 0.5, 0.5], ["Se", "1e", 0.5, 0.5, 0], ["Se", "1g", 0.5, 0, 0.5]], "relaxed_in": "r²SCAN+rVV10", "starting_structure": "a calculated one from the Alexandria database"}, "values": {"filled_shells": {"Th 6d": {"electrons_per_atom": 2.7, "centre_eV": -3.06, "lower_mark_eV": null, "upper_mark_eV": -0.4}, "Th 5f": {"electrons_per_atom": 0.6, "centre_eV": -1.8, "lower_mark_eV": -5.1, "upper_mark_eV": -0.1}, "Ge 4s": {"electrons_per_atom": 1.2, "centre_eV": -8.39, "lower_mark_eV": -8.5, "upper_mark_eV": -7.0}, "Ge 4p": {"electrons_per_atom": 2.9, "centre_eV": -2.16, "lower_mark_eV": -3.2, "upper_mark_eV": -1.5}, "As 4s": {"electrons_per_atom": 1.4, "centre_eV": -11.2, "lower_mark_eV": -11.3, "upper_mark_eV": -10.7}, "As 4p": {"electrons_per_atom": 3.6, "centre_eV": -3.33, "lower_mark_eV": -4.5, "upper_mark_eV": -2.7}, "Se 4p": {"electrons_per_atom": 4.3, "centre_eV": -4.95, "lower_mark_eV": -5.7, "upper_mark_eV": -3.6}}, "states_at_the_fermi_level_per_eV_per_atom": 0.62, "mean_states_per_eV_per_atom_in_ranges_from_the_fermi_level": {"−1.5 to 0 eV": 0.4, "−0.3 to 0 eV": 0.61, "0 to 0.3 eV": 0.69, "0 to 1.5 eV": 1.21}, "shares_at_the_fermi_level_percent": {"Th 6d": 52, "Th 5f": 35, "Ge 4p": 3, "Se 4p": 3, "As 4p": 1, "the rest": 7}, "states_at_the_fermi_level_per_eV_per_atom_of_its_element": {"Th 6d": 0.64, "Th 5f": 0.43, "Ge 4s": 0.001, "Ge 4p": 0.13, "As 4s": 0.001, "As 4p": 0.071, "Se 4p": 0.062}}, "ground_state": {"method": "r²SCAN+rVV10", "program": "our DFT code", "energy_above_hull_meV_per_atom": 0, "magnetic_order": "none"}, "notes_on_the_results": {"notes": ["Part of Th 6d lies far down, among the s bands, which pull its lower mark down to −8.4 eV, so that isn't given as a value.", "Within 1.5 eV of the Fermi level the density of states, per eV and atom and averaged over about 0.1 eV, is highest (3.31) at the upper end of that range. Within 1.5 eV of the Fermi level it is lowest (0.20) at the lower end of that range."]}, "run_times": {"this_property": ["Our DFT code, r²SCAN+rVV10 single point with density of states (8 atoms, 225 k-points, 1,600-point k-mesh for the density of states): 60 s on 16 vCPUs (Intel Xeon)."]}}